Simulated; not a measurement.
{"material": "amorphous La₄₉Hf₃₁Al₂₀ oxide", "family": "amorphous high-κ oxides", "design": {"base": "La", "second": "Al", "second_percent": 20, "third": "Hf", "third_percent": 31, "fourth": null, "fourth_percent": 0, "nitrogen": 0}, "nominal_atomic_percent": {"Al": 7.53, "Hf": 11.68, "La": 18.46, "O": 62.34}, "method": "One cell of this glass, which learned potentials quenched from the melt and DFT then relaxed. One cell's values scatter about the glass's. Springs kept the hot anions from pairing. So fast a quench leaves more disorder than a real glass has, and the composition may really crystallise or unmix. VASP then calculated the cells in r²SCAN+rVV10 at one k-point, without spin. A cell counts as relaxed if no force is over 0.15 eV/Å. A learned potential proposes how the ions follow a strain or a field, and directions in which it slides are pinned. That can leave one cell's modulus a fifth too high. The moduli are Voigt's averages, an upper bound. Neighbours are counted within 1.32 times the cation's usual distance to its three nearest anions, and their means are over the cations. The mean bond length averages each kind of bond's median. The formation energy is from the elements' crystals and molecules, whose runs had their own cutoff and k-meshes, with no correction. The electrons' responses are plain r²SCAN's. The spectrum is of independent electrons on a finer mesh, with the empty bands raised by HSE06's shift. Tauc's line is fitted where α is 30,000 to 200,000 per cm, and no gap is given where it ends well below the cells' lowest transitions. The index is at 633 nm, from ε∞ in a finite field, with that spectrum's dispersion.", "check_against_measurements": {"summary": "Against measurements on dense films and bulk glasses of oxides and oxynitrides, this method's mean error, and its root-mean-square error in a change, were: density 1% low and 5% (45 cases); Young's modulus 18% low and 21% (29 cases); index 1% high and 3% (34 cases); dielectric constant κ 3% low and 37% (76 cases); Tauc gap 13% low and 23% (31 cases, and 1 with no value). Over amorphous materials of all sorts, they were 1% high and 2% for 50 bond lengths, and 1% high and 13% for 53 coordination numbers. No formation energy or thermal conductivity was compared.", "properties": {"density": {"bar": "met", "least_change_taken_as_resolved": "12%"}, "Young's modulus": {"bar": "missed, with an error in a change of 21% (23% among films), against a bar of 11% and 64% for predicting no change", "least_change_taken_as_resolved": "26%"}, "refractive index": {"bar": "missed, with an error in a change of 4.1% among films, against a bar of 3.5% and 19% for predicting no change", "least_change_taken_as_resolved": "7%"}, "dielectric constant κ": {"bar": "missed, with an error in a change of 37% (45% among films), against a bar of 15% and 90% for predicting no change", "least_change_taken_as_resolved": "57%"}, "Tauc gap": {"bar": "missed, with an error in a change of 23%, against a bar of 9% and 39% for predicting no change", "least_change_taken_as_resolved": "26%"}, "mean bond length": {"bar": "missed, with an error in a change of 2.7% among films, against a bar of 2% and 22% for predicting no change", "least_change_taken_as_resolved": "4%"}, "mean coordination number": {"bar": "missed, with an error in a change of 13% (15% among films), against a bar of 10% and 69% for predicting no change", "least_change_taken_as_resolved": "17%"}}}, "known_limit": "In the comparison with measurements, five of nine films with much La or Zr had a calculated κ of 1.6 to 1.8 times the measured one, though two of LaLuO₃ had a third too little. So a rise in κ that comes from adding either may not be real.", "atoms_in_the_cell": {"Al": 7, "Hf": 12, "La": 19, "O": 63}, "density_g_per_cm3": 6.681, "youngs_modulus_gpa": 81.43, "mean_coordination": 6.026, "mean_bond_length_angstrom": 2.26, "formation_energy_ev_per_atom": -3.651, "static_dielectric_constant": 20.362, "refractive_index": 1.997, "tauc_gap_ev": 5.391, "bulk_modulus_gpa": 82.704, "shear_modulus_gpa": 30.478, "electronic_dielectric_constant": 3.881, "hse06_gap_between_levels_at_gamma_ev": 5.104, "failures": [], "structure_from_the_learned_potential": {"cubic_cell_side_angstrom": 11.437, "positions_angstrom": {"Al": [[1.831, 0.009, 5.07], [0.075, 1.668, 0.943], [11.402, 6.155, 8.582], [3.808, 1.936, 6.176], [0.857, 8.798, 7.527], [2.345, 6.072, 6.738], [7.253, 6.571, 2.412]], "Hf": [[0.315, 4.442, 0.035], [2.877, 1.709, 11.046], [0.088, 0.558, 7.899], [10.15, 7.786, 1.257], [3.54, 11.408, 8.185], [4.666, 5.968, 4.481], [3.117, 5.834, 10.14], [5.756, 0.094, 11.269], [6.968, 9.907, 3.423], [4.299, 1.022, 2.837], [10.234, 4.313, 6.572], [1.716, 3.408, 8.358]], "La": [[8.682, 10.024, 6.625], [3.934, 9.175, 5.345], [10.042, 4.706, 3.07], [5.104, 3.974, 0.988], [11.348, 7.499, 4.913], [4.591, 8.742, 1.042], [9.945, 1.429, 4.863], [6.706, 3.174, 4.569], [5.506, 8.137, 8.8], [8.764, 9.937, 10.376], [2.064, 6.751, 2.194], [7.416, 6.491, 6.191], [1.289, 9.734, 10.54], [8.038, 5.688, 10.309], [0.874, 10.443, 2.398], [9.093, 2.266, 9.557], [8.44, 1.166, 1.736], [5.415, 3.973, 8.42], [2.012, 3.577, 3.905]], "O": [[3.444, 7.783, 10.319], [10.81, 9.038, 6.609], [6.705, 6.161, 8.326], [7.573, 0.598, 10.578], [4.464, 2.239, 4.606], [0.214, 3.349, 1.8], [3.933, 7.612, 3.465], [3.937, 4.848, 2.909], [9.558, 0.669, 7.263], [9.69, 5.834, 5.339], [8.57, 3.316, 6.263], [0.416, 0.514, 5.893], [4.372, 11.098, 1.335], [3.251, 5.523, 8.111], [1.895, 1.352, 8.676], [10.793, 10.867, 9.353], [10.762, 9.549, 0.462], [6.001, 2.071, 2.396], [5.673, 4.615, 6.009], [9.982, 1.486, 0.079], [5.22, 10.703, 3.887], [8.987, 6.852, 2.629], [10.819, 0.839, 2.504], [3.193, 3.429, 9.748], [1.719, 9.784, 4.576], [7.056, 10.75, 1.487], [3.273, 2.309, 1.548], [2.517, 3.068, 6.541], [11.2, 2.759, 7.98], [8.295, 11.316, 4.061], [6.995, 5.452, 1.094], [4.987, 1.95, 11.018], [8.743, 7.781, 11.265], [5.864, 9.598, 10.65], [0.992, 2.643, 10.892], [0.993, 5.13, 9.604], [9.788, 5.587, 8.234], [2.89, 5.461, 5.235], [7.764, 9.039, 8.392], [0.444, 7.806, 8.933], [1.371, 0.408, 0.476], [7.548, 8.764, 5.032], [1.94, 7.783, 6.546], [0.713, 5.635, 3.612], [7.308, 3.578, 9.61], [11.331, 6.287, 0.892], [5.005, 5.412, 10.439], [3.639, 11.326, 10.19], [9.879, 4.273, 10.878], [3.198, 0.251, 6.107], [2.238, 8.918, 1.151], [2.3, 0.878, 3.621], [0.707, 5.412, 7.077], [6.685, 5.668, 3.858], [11.363, 8.328, 2.851], [1.654, 10.292, 8.034], [4.694, 1.622, 7.664], [11.162, 3.441, 4.961], [6.523, 8.171, 2.359], [4.582, 9.845, 7.606], [2.376, 5.224, 0.466], [8.691, 2.875, 3.343], [5.145, 7.328, 6.0]]}}, "structure_relaxed_by_dft": {"cubic_cell_side_angstrom": 11.411, "positions_angstrom": {"Al": [[1.834, 0.001, 5.053], [0.075, 1.667, 0.927], [11.36, 6.147, 8.575], [3.814, 1.933, 6.157], [0.847, 8.794, 7.507], [2.336, 6.059, 6.721], [7.246, 6.552, 2.431]], "Hf": [[0.324, 4.442, 0.046], [2.861, 1.697, 11.004], [0.095, 0.561, 7.874], [10.132, 7.773, 1.261], [3.537, 11.383, 8.155], [4.663, 5.933, 4.504], [3.092, 5.822, 10.119], [5.738, 0.091, 11.212], [6.958, 9.892, 3.405], [4.286, 1.02, 2.815], [10.217, 4.293, 6.572], [1.714, 3.41, 8.337]], "La": [[8.637, 10.02, 6.623], [3.946, 9.15, 5.333], [10.025, 4.699, 3.059], [5.072, 3.959, 0.961], [11.323, 7.481, 4.911], [4.596, 8.741, 1.054], [9.921, 1.44, 4.851], [6.689, 3.166, 4.546], [5.463, 8.087, 8.783], [8.753, 9.892, 10.344], [2.083, 6.746, 2.21], [7.427, 6.501, 6.196], [1.315, 9.689, 10.508], [8.001, 5.672, 10.302], [0.864, 10.429, 2.391], [9.072, 2.265, 9.518], [8.406, 1.182, 1.712], [5.391, 3.963, 8.405], [2.01, 3.551, 3.891]], "O": [[3.392, 7.78, 10.287], [10.773, 9.036, 6.591], [6.695, 6.12, 8.308], [7.558, 0.573, 10.509], [4.467, 2.205, 4.582], [0.226, 3.338, 1.802], [3.953, 7.588, 3.459], [3.971, 4.809, 2.922], [9.533, 0.688, 7.241], [9.671, 5.828, 5.344], [8.558, 3.287, 6.233], [0.414, 0.492, 5.874], [4.363, 11.075, 1.309], [3.233, 5.487, 8.092], [1.903, 1.358, 8.661], [10.767, 10.827, 9.31], [10.746, 9.523, 0.45], [5.989, 2.053, 2.351], [5.621, 4.576, 5.991], [9.951, 1.49, 0.069], [5.194, 10.663, 3.852], [8.977, 6.836, 2.634], [10.78, 0.841, 2.491], [3.178, 3.449, 9.746], [1.741, 9.747, 4.557], [7.047, 10.716, 1.472], [3.258, 2.305, 1.537], [2.513, 3.051, 6.517], [11.173, 2.76, 7.959], [8.259, 11.307, 4.055], [6.976, 5.416, 1.13], [4.964, 1.943, 10.958], [8.707, 7.753, 11.253], [5.847, 9.564, 10.616], [0.976, 2.638, 10.851], [0.991, 5.131, 9.592], [9.754, 5.555, 8.228], [2.862, 5.455, 5.213], [7.746, 8.962, 8.358], [0.423, 7.802, 8.915], [1.367, 0.411, 0.467], [7.526, 8.753, 5.027], [1.937, 7.77, 6.544], [0.712, 5.628, 3.598], [7.275, 3.557, 9.618], [11.325, 6.289, 0.884], [4.999, 5.456, 10.415], [3.624, 11.29, 10.158], [9.856, 4.285, 10.87], [3.188, 0.258, 6.095], [2.235, 8.906, 1.17], [2.286, 0.881, 3.606], [0.701, 5.395, 7.074], [6.695, 5.676, 3.893], [11.295, 8.343, 2.864], [1.66, 10.278, 8.005], [4.713, 1.62, 7.636], [11.152, 3.437, 4.958], [6.522, 8.15, 2.353], [4.575, 9.816, 7.59], [2.393, 5.208, 0.486], [8.666, 2.882, 3.314], [5.108, 7.29, 6.032]]}}, "run_times": ["melt and quench on the learned potential PET-MAD-S 1.6 (with VASP's single points, to correct its pressure), 6 runs (98 to 101 atoms): 6,155 to 6,948 s each on 4 vCPUs (AMD EPYC).", "r²SCAN+rVV10 relaxation in VASP, 6 runs (98 to 101 atoms): 419 to 3,150 s each on 16 vCPUs (AMD EPYC, Intel Xeon).", "r²SCAN response to a field in VASP, 4 runs (98 to 101 atoms): 2,675 to 4,032 s each on 16 vCPUs (AMD EPYC, Intel Xeon).", "r²SCAN+rVV10 force constants in VASP, 4 runs (98 to 101 atoms): 1,443 to 2,608 s each on 16 vCPUs (AMD EPYC, Intel Xeon).", "r²SCAN+rVV10 elastic constants in VASP, 6 runs (98 to 101 atoms): 1,649 to 4,802 s each on 16 vCPUs (AMD EPYC, Intel Xeon).", "HSE06 levels in VASP, 4 runs (98 to 101 atoms): 333 to 574 s each on 16 vCPUs (AMD EPYC, Intel Xeon).", "r²SCAN optical spectrum in VASP, 4 runs (98 to 101 atoms): 905 to 1,526 s each on 16 vCPUs (AMD EPYC, Intel Xeon)."]}